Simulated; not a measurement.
{"formula": "La4Ag2ZnAl", "space_group": "R-3m", "property": "orbital make-up of the electronic states", "method": {"name": "r²SCAN, with Löwdin's projections of the states", "program": "our DFT code", "known_error": "In our tests on 61 crystals, our DFT code and VASP agreed within 0.05 eV on a centre and 1 point on a share nine times in ten, but another choice of orbitals often changes a share by 10 to 60% of itself, and typically moves a centre by 0.1 eV, or by 0.3 for an early metal's d and 0.7 for a metal's p."}, "notes": ["Our DFT code projects the states on free atoms' orbitals, made orthogonal by Löwdin's method, and our own script averages over energy, so counts and shares are approximate.", "A shell's centre is the mean energy of the middle 80% of its filled states, over all its element's atoms, and its marks are the means around their 10% and 90% points. Its count includes its share of the bonds, so a formally empty shell has one too.", "In our tests against measurement (in arXiv:1505.05245 and arXiv:2007.11150), r²SCAN put the d states of Zn and Cd 1.6 to 3.2 eV too high.", "Energies are from the Fermi level, and states are counted down to −12 eV, or −17 for La 5d, Zn 3d and Al 3p. A shell may have gaps between its marks, so its centre is a mean and needn't be a level. Weight in a distant band can pull a mark far out, and the centre too.", "Densities of states are of both spins, and are converged to about 5%, except beside narrow peaks and in dips. Those at the Fermi level are averaged over about 0.1 eV, so beside a steep edge they take in its tail.", "The rest of the states lies in shells that aren't named, such as most elements' outer s, or in no orbital, as between the atoms. Most metals' empty p shells aren't projected on, so their neighbours' counts and shares take in part of that weight.", "The d shell of La is wide enough to take in part of the neighbours' states, so its weight in the filled states and at the Fermi level can be too high.", "The f shell of La is empty in the free atom, so its count is mixed in from other states, and its weight in the filled states and at the Fermi level depends much on the projection."], "caution": "The crystal's structure or ground state is in some doubt; see the notes after the results.", "values": {"filled_shells": {"La 5d": {"electrons_per_atom": 2.3, "centre_eV": -1.66, "lower_mark_eV": -4.6, "upper_mark_eV": -0.2}, "La 4f": {"electrons_per_atom": 0.1, "centre_eV": -1.22, "lower_mark_eV": -4.6, "upper_mark_eV": -0.2}, "Ag 4d": {"electrons_per_atom": 9.7, "centre_eV": -4.98, "lower_mark_eV": -5.2, "upper_mark_eV": -4.7}, "Zn 3d": {"electrons_per_atom": 9.9, "centre_eV": -7.2, "lower_mark_eV": -7.2, "upper_mark_eV": -7.2}, "Al 3p": {"electrons_per_atom": 2.2, "centre_eV": -1.27, "lower_mark_eV": -3.3, "upper_mark_eV": -0.4}}, "states_at_the_fermi_level_per_eV_per_atom": 0.93, "mean_states_per_eV_per_atom_in_ranges_from_the_fermi_level": {"−1.5 to 0 eV": 0.78, "−0.3 to 0 eV": 0.82, "0 to 0.3 eV": 1.15, "0 to 1.5 eV": 1.14}, "shares_at_the_fermi_level_percent": {"La 5d": 72, "Al 3p": 7, "La 4f": 6, "Ag 4d": 3, "the rest": 12}, "states_at_the_fermi_level_per_eV_per_atom_of_its_element": {"La 5d": 1.33, "La 4f": 0.11, "Ag 4d": 0.11, "Zn 3d": 0.015, "Al 3p": 0.52}}, "structure": {"cell": {"a": 5.39, "c": 26.377}, "sites": [["La", "6c", 0, 0, 0.1226], ["La", "6c", 0, 0, 0.3728], ["Ag", "6c", 0, 0, 0.247], ["Zn", "3a", 0, 0, 0], ["Al", "3b", 0, 0, 0.5]], "relaxed_in": "r²SCAN", "starting_structure": "a calculated one from the Alexandria database"}, "ground_state": {"method": "r²SCAN", "program": "our DFT code", "energy_above_hull_meV_per_atom": 39, "magnetic_order": "ferromagnetic", "kind_of_order_is_decided_in_this_method": false}, "notes_on_the_results": {"notes": ["Within 1.5 eV of the Fermi level the density of states, per eV and atom and averaged over about 0.1 eV, is highest (1.93) at the upper end of that range. Within 1.5 eV of the Fermi level it is lowest (0.47) at the lower end of that range.", "The remaining notes are on the crystal's structure and ground state.", "The magnetic order is undecided, since the lowest states are too close to rank with confidence. DFT often gives a metal weak moments that the real one lacks, so this one's may not be real."]}, "run_times": {"this_property": ["Our DFT code, r²SCAN single point with density of states, 2 runs (8 atoms, 14×14×14 k-mesh for the density of states, spin-polarised): 56 s (8×8×8 k-mesh) and 2.1 min (12×12×12 k-mesh) on 16 vCPUs (AMD EPYC)."]}}